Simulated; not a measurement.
{"formula": "Cu2CdGeTe2S2", "space_group": "C2", "property": "Seebeck coefficient against doping and temperature", "of": {"carriers": "electrons"}, "method": {"name": "Boltzmann equation at a constant relaxation time, on HSE06's bands with spin–orbit coupling, as our own script fitted them to its levels and r²SCAN's", "program": "The DFT code and BoltzTraP2 26.3.1", "known_error": "In our tests on 16 doped crystals with gaps under 1 eV in r²SCAN, it missed 66 measured coefficients by 20 μV/K in the median, and nine in ten by under 70."}, "notes": ["BoltzTraP2 interpolated the bands from 359 k-points that symmetry leaves distinct, and misses further points near the edges by about 2 meV.", "Each mass is that of one parabolic band with as many electrons and the same conductivity or Seebeck coefficient.", "The values without an axis are for grains of all orientations side by side. In so low a symmetry the axes are the conductivity's principal ones, which are found anew at each doping and temperature.", "While one sign of carrier conducts, the coefficient depends on how the relaxation time changes with energy, and not on its length. The second set of values has scattering in proportion to the density of states, which in doped crystals missed measurements by more, nearly always falling short, and sometimes had the wrong sign.", "Doping only moves the Fermi level in the static crystal's bands, which is crude at 10²¹ per cm³. Phonon drag and polarons are left out, and whether the crystal can be so doped or so heated isn't calculated.", "The remaining notes are on the crystal's structure and ground state.", "r²SCAN puts Cu's and Ag's filled d levels too high, so such a compound's gap is typically 0.6 to 1.1 eV too narrow, and can close."], "caution": "Some of these results are doubtful; see the notes after them.", "structure": {"cell": {"a": 12.505, "b": 5.831, "c": 5.839, "beta": 116.08}, "sites": [["Cu", "4c", 0.2502, 0, 0.3031], ["Cd", "2a", 0, 0.479, 0], ["Ge", "2b", 0, 0.0397, 0.5], ["Te", "4c", 0.142, 0.7794, 0.8721], ["S", "4c", 0.1306, 0.2427, 0.3984]], "relaxed_in": "r²SCAN", "starting_structure": "a calculated one from the Open Quantum Materials Database"}, "values": {"net_doping_per_cm3": [1e+18, 1e+19, 1e+20, 1e+21], "seebeck_coefficient_microvolt_per_K": {"300 K": [-240, -91, -62, null], "600 K": [-360, -192, -112, null], "900 K": [-462, -283, -156, null]}, "seebeck_coefficient_with_scattering_by_density_of_states_microvolt_per_K": {"300 K": [-186, -43, 6, null], "600 K": [-271, -93, 12, null], "900 K": [-340, -152, -12, null]}, "seebeck_coefficient_by_axis_microvolt_per_K": {"best conducting": {"300 K": [-240, -91, -64, null], "600 K": [-358, -191, -114, null], "900 K": [-462, -283, -159, null]}, "second": {"300 K": [-238, -92, -62, null], "600 K": [-359, -193, -113, null], "900 K": [-463, -284, -159, null]}, "third": {"300 K": [-241, -92, -60, null], "600 K": [-361, -193, -108, null], "900 K": [-460, -280, -150, null]}}, "conductivity_over_relaxation_time_1e18_per_ohm_m_s": {"300 K": [0.19, 1.7, 10, null], "600 K": [0.16, 1.4, 9.4, null], "900 K": [0.12, 1.1, 8.3, null]}, "conductivity_over_relaxation_time_by_axis_1e18_per_ohm_m_s": {"best conducting": {"300 K": [0.2, 1.8, 11, null], "600 K": [0.17, 1.5, 10, null], "900 K": [0.13, 1.2, 9.0, null]}, "second": {"300 K": [0.19, 1.7, 10, null], "600 K": [0.16, 1.5, 9.7, null], "900 K": [0.12, 1.2, 8.6, null]}, "third": {"300 K": [0.17, 1.5, 8.9, null], "600 K": [0.14, 1.3, 8.3, null], "900 K": [0.11, 1.0, 7.3, null]}}, "undoped_seebeck_coefficient_microvolt_per_K": {"600 K": -470, "900 K": -313}, "undoped_seebeck_coefficient_with_scattering_by_density_of_states_microvolt_per_K": {"600 K": -792, "900 K": -529}, "undoped_seebeck_coefficient_by_axis_microvolt_per_K": {"best conducting": {"600 K": -344, "900 K": -297}, "second": {"600 K": -476, "900 K": -265}, "third": {"600 K": -620, "900 K": -384}}, "undoped_conductivity_over_relaxation_time_1e18_per_ohm_m_s": {"600 K": 0.00023, "900 K": 0.011}, "undoped_conductivity_over_relaxation_time_by_axis_1e18_per_ohm_m_s": {"best conducting": {"600 K": 0.00026, "900 K": 0.011}, "second": {"600 K": 0.00024, "900 K": 0.011}, "third": {"600 K": 0.0002, "900 K": 0.01}}, "undoped_carriers_of_each_sign_per_cm3": {"600 K": 1100000000000000.0, "900 K": 6.9e+16}, "fermi_level_above_the_conduction_band_bottom_eV": {"300 K": [0.0, 0.11, 0.29, null], "600 K": [-0.07, 0.07, 0.27, null], "900 K": [-0.19, 0.0, 0.23, null]}, "conductivity_mass_in_electron_masses": {"300 K": [0.15, 0.17, 0.28, null], "600 K": [0.18, 0.2, 0.3, null], "900 K": [0.23, 0.25, 0.34, null]}, "seebeck_mass_in_electron_masses": {"300 K": [0.13, 0.15, 0.46, null], "600 K": [0.18, 0.21, 0.45, null], "900 K": [0.27, 0.3, 0.47, null]}, "highest_power_factor_over_relaxation_time_1e10_W_per_m_K2_s": {"300 K": 4.0, "600 K": 13, "900 K": 22}, "doping_at_that_power_factor_per_cm3": {"300 K": 1e+20, "600 K": 2e+20, "900 K": 2e+20}, "seebeck_coefficient_at_that_power_factor_microvolt_per_K": {"300 K": -57, "600 K": -93, "900 K": -120}, "with_a_coefficient_of_at_least_100_microvolt_per_K": {"highest_power_factor_over_relaxation_time_1e10_W_per_m_K2_s": {"300 K": 1.4, "600 K": 13}, "doping_at_that_power_factor_per_cm3": {"300 K": 5e+18, "600 K": 1e+20}, "seebeck_coefficient_at_that_power_factor_microvolt_per_K": {"300 K": -122, "600 K": -101}}, "gap_of_these_bands_eV": 0.97}, "ground_state": {"method": "r²SCAN", "program": "dft", "energy_above_hull_meV_per_atom": 41, "magnetic_order": "none"}, "notes_on_the_results": {"notes": ["The bands are r²SCAN's, corrected by a fit to HSE06's own levels at 40 k-points. Near the edges the fit misses a point that is left out of it by about 7 meV, on average.", "The bands have a gap of 0.97 eV, against a gap of 0.36 eV in r²SCAN with spin–orbit coupling. HSE06 was made self-consistent on a thin k-mesh, which can widen a narrow gap by about 0.05 eV.", "Within 0.3 eV of their bottom, the conduction bands have minima at Γ (one valley) and at the zone-boundary point k = (0.5, 0.5, −0.5) (2 valleys, 0.22 eV higher). Here k is in the reciprocal axes of the conventional cell. Valleys with a barrier of under 15 meV between them count as one.", "The undoped values hang on the gap, and the coefficient above all on the assumption that electrons and holes have the same relaxation time. At 600 and 900 K they hold only for a perfect crystal, since a real one's defects can outnumber so few carriers. At 300 K the gap is too wide for the sums to give them.", "A null Seebeck coefficient at one doping is where the Fermi level would lie over 0.5 eV beyond the gap, which wasn't calculated.", "The highest power factor is sought among the dopings of 10¹⁷ to 10²¹ per cm³ that give the coefficient the carriers' own sign, and leave the Fermi level within 0.5 eV of the gap. At 300 and 600 K its coefficient is under 100 μV/K in size, so the carriers' own conduction of heat would leave a poor thermoelectric."]}, "run_times": {"this_property": ["r²SCAN+SOC single point with band energies, 7 runs (8 atoms, 96 k-points): from 20 s (bands at 10 k-points) to 57 s (bands at 120 k-points) on 16 vCPUs (AMD EPYC), summing to 4.3 min.", "Gaussian-process model of a hybrid's correction to the bands, 3 runs: 2 s each on 4 vCPUs (AMD EPYC), summing to 6 s.", "HSE06+SOC single point with band energies, 2 runs (8 atoms, 3×3×3 k-mesh, light settings): 3.7 min (bands at 18 k-points) and 3.9 min (bands at 12 k-points) on 16 vCPUs (AMD EPYC).", "BoltzTraP2, band interpolation and Boltzmann transport (8 atoms, 8 bands, 359 irreducible k-points): 15 s on 4 vCPUs (AMD EPYC).", "BoltzTraP2, band interpolation and search for valleys (8 atoms, 8 bands, 359 irreducible k-points): 13 s on 4 vCPUs (AMD EPYC).", "Together these used 3.2 vCPU-hours."]}}